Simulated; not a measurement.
{"series": "Dopants on 2.08% of the N sites of GaN (9.2×10²⁰ cm⁻³)", "what_changes": "the dopant", "about": "These values are gathered from the members' own records, and the series may have further members that aren't given here. A pair of members is compared in the methods that have both. The methods disagree on it if two put it in opposite orders, each by more than any stated margin, and it's otherwise too close to tell if one is within that margin. Signs are counted likewise. A percentage is null where the mean size is within the margin. Agreement between methods doesn't show that they're right.", "quantities": [{"quantity": "free electrons for each dopant, with holes negative", "methods_and_checks": ["Plane-wave PAW calculations in VASP 6.6.1 (our patched build) of ordered supercells with the undoped lattice, on r²SCAN's structures (with rVV10 in a layered host), with no spin–orbit coupling. Our own script unfolds their bands onto the host's."], "members": [{"member": "O", "HSE06": 1.0, "r²SCAN": 1.0, "TASK": 1.0, "LAK": 1.0}, {"member": "Si", "note": "In r²SCAN, TASK and LAK it has a moment. In r²SCAN, TASK and LAK a band edge isn't well defined.", "r²SCAN": 0.0, "TASK": 0.0, "LAK": 0.0}, {"member": "S", "HSE06": 1.0, "r²SCAN": 1.0, "TASK": 1.0, "LAK": 1.0}, {"member": "Ge", "note": "In r²SCAN, TASK and LAK it has a moment. In r²SCAN, TASK and LAK a band edge isn't well defined.", "r²SCAN": 0.0, "TASK": 0.0, "LAK": 0.0}, {"member": "Se", "HSE06": 1.0, "r²SCAN": 1.0, "TASK": 1.0, "LAK": 1.0}, {"member": "Te", "HSE06": 1.0, "r²SCAN": 1.0, "TASK": 1.0, "LAK": 1.0}], "agreement": {"margin": 0.15, "all methods": {"on_each_member's_sign": {"agree": 4, "disagree": 0, "too_close_to_tell": 2}, "on_each_pair's_order": {"agree": 8, "disagree": 0, "too_close_to_tell": 7}}, "TASK against r²SCAN": {"on_each_member's_sign": {"agree": 4, "disagree": 0, "too_close_to_tell": 2}, "on_each_pair's_order": {"agree": 8, "disagree": 0, "too_close_to_tell": 7}, "mean_difference": 0.0, "mean_absolute_difference_as_percent_of_the_mean_size": 0.0, "mean_absolute_difference_in_changes_between_members_as_percent_of_their_mean_size": 0.0}, "LAK against r²SCAN": {"on_each_member's_sign": {"agree": 4, "disagree": 0, "too_close_to_tell": 2}, "on_each_pair's_order": {"agree": 8, "disagree": 0, "too_close_to_tell": 7}, "mean_difference": 0.0, "mean_absolute_difference_as_percent_of_the_mean_size": 0.0, "mean_absolute_difference_in_changes_between_members_as_percent_of_their_mean_size": 0.0}, "HSE06 against r²SCAN": {"on_each_member's_sign": {"agree": 4, "disagree": 0}, "on_each_pair's_order": {"agree": 0, "disagree": 0, "too_close_to_tell": 6}, "mean_difference": 0.0, "mean_absolute_difference_as_percent_of_the_mean_size": 0.0, "mean_absolute_difference_in_changes_between_members_as_percent_of_their_mean_size": null}}}, {"quantity": "the change in the gap between the host's band edges, at the undoped lattice, in eV", "methods_and_checks": ["Plane-wave PAW calculations in VASP 6.6.1 (our patched build) of ordered supercells with the undoped lattice, on r²SCAN's structures (with rVV10 in a layered host), with no spin–orbit coupling. Our own script unfolds their bands onto the host's. None of these functionals has the carriers' dynamical screening, which narrows a real doped crystal's gap, and only the hybrid has part of their exchange. The gap's narrowing by carriers missed our check: for Si in β-Ga₂O₃ and Zn in GaAs, HSE06 gave only about 12% of that inferred from measurements, and the meta-GGAs about 5%. For 11 isovalent dopants in tetrahedral hosts and In₂O₃, HSE06's change of gap, with the lattice free, always had the measured sign, and a median error of 0.02 eV, or 18% (15 to 34% in the meta-GGAs). It missed our check on the differences between one host's dopants. The array's shape matters. For 147 dopants in two shapes of cell, scaled to one concentration, r²SCAN's change of gap differed by a median of 0.012 eV (28% of it), and for one in ten by over 0.04 eV, or more than its own size. The edges are the host's own, at Γ and at Γ, and each is the mean of any states that the dopant splits, at one k-point of the cell. Its own states, a split-off one or another valley may lie further into the gap."], "members": [{"member": "O", "HSE06": -0.174, "r²SCAN": -0.092, "TASK": -0.102, "LAK": -0.1}, {"member": "Si", "note": "In r²SCAN, TASK and LAK it has a moment. In r²SCAN, TASK and LAK a band edge isn't well defined."}, {"member": "S", "HSE06": -0.063, "r²SCAN": 0.022, "TASK": 0.009, "LAK": 0.024}, {"member": "Ge", "note": "In r²SCAN, TASK and LAK it has a moment. In r²SCAN, TASK and LAK a band edge isn't well defined."}, {"member": "Se", "HSE06": -0.094, "r²SCAN": -0.004, "TASK": -0.022, "LAK": -0.003}, {"member": "Te", "HSE06": -0.24, "r²SCAN": -0.115, "TASK": -0.15, "LAK": -0.129}], "agreement": {"margin": 0.01, "all methods": {"on_each_member's_sign": {"agree": 2, "disagree": 1, "too_close_to_tell": 1}, "on_each_pair's_order": {"agree": 6, "disagree": 0}}, "r²SCAN against HSE06": {"on_each_member's_sign": {"agree": 2, "disagree": 1, "too_close_to_tell": 1}, "on_each_pair's_order": {"agree": 6, "disagree": 0}, "mean_difference": 0.0955, "mean_absolute_difference_as_percent_of_the_mean_size": 66.9, "mean_absolute_difference_in_changes_between_members_as_percent_of_their_mean_size": 21.9}, "TASK against HSE06": {"on_each_member's_sign": {"agree": 3, "disagree": 0, "too_close_to_tell": 1}, "on_each_pair's_order": {"agree": 6, "disagree": 0}, "mean_difference": 0.0765, "mean_absolute_difference_as_percent_of_the_mean_size": 53.6, "mean_absolute_difference_in_changes_between_members_as_percent_of_their_mean_size": 8.8}, "LAK against HSE06": {"on_each_member's_sign": {"agree": 2, "disagree": 1, "too_close_to_tell": 1}, "on_each_pair's_order": {"agree": 6, "disagree": 0}, "mean_difference": 0.0907, "mean_absolute_difference_as_percent_of_the_mean_size": 63.6, "mean_absolute_difference_in_changes_between_members_as_percent_of_their_mean_size": 18.8}}}, {"quantity": "the change in the gap once the lattice is free, in eV", "methods_and_checks": ["Plane-wave PAW calculations in VASP 6.6.1 (our patched build) of ordered supercells with the undoped lattice, on r²SCAN's structures (with rVV10 in a layered host), with no spin–orbit coupling. Our own script unfolds their bands onto the host's. None of these functionals has the carriers' dynamical screening, which narrows a real doped crystal's gap, and only the hybrid has part of their exchange. The gap's narrowing by carriers missed our check: for Si in β-Ga₂O₃ and Zn in GaAs, HSE06 gave only about 12% of that inferred from measurements, and the meta-GGAs about 5%. For 11 isovalent dopants in tetrahedral hosts and In₂O₃, HSE06's change of gap, with the lattice free, always had the measured sign, and a median error of 0.02 eV, or 18% (15 to 34% in the meta-GGAs). It missed our check on the differences between one host's dopants. The array's shape matters. For 147 dopants in two shapes of cell, scaled to one concentration, r²SCAN's change of gap differed by a median of 0.012 eV (28% of it), and for one in ten by over 0.04 eV, or more than its own size. The edges are the host's own, at Γ and at Γ, and each is the mean of any states that the dopant splits, at one k-point of the cell. Its own states, a split-off one or another valley may lie further into the gap. To that is added the undoped host's change of gap, in r²SCAN, under the strain that would free the doped cell."], "members": [{"member": "O", "HSE06": -0.211, "r²SCAN": -0.129, "TASK": -0.139, "LAK": -0.137}, {"member": "Si", "note": "In r²SCAN, TASK and LAK it has a moment. In r²SCAN, TASK and LAK a band edge isn't well defined."}, {"member": "S", "HSE06": -0.18, "r²SCAN": -0.094, "TASK": -0.108, "LAK": -0.093}, {"member": "Ge", "note": "In r²SCAN, TASK and LAK it has a moment. In r²SCAN, TASK and LAK a band edge isn't well defined."}, {"member": "Se", "HSE06": -0.234, "r²SCAN": -0.144, "TASK": -0.162, "LAK": -0.143}, {"member": "Te", "HSE06": -0.42, "r²SCAN": -0.296, "TASK": -0.331, "LAK": -0.309}], "agreement": {"margin": 0.01, "all methods": {"on_each_member's_sign": {"agree": 4, "disagree": 0}, "on_each_pair's_order": {"agree": 5, "disagree": 0, "too_close_to_tell": 1}}, "r²SCAN against HSE06": {"on_each_member's_sign": {"agree": 4, "disagree": 0}, "on_each_pair's_order": {"agree": 6, "disagree": 0}, "mean_difference": 0.0955, "mean_absolute_difference_as_percent_of_the_mean_size": 36.6, "mean_absolute_difference_in_changes_between_members_as_percent_of_their_mean_size": 17.5}, "TASK against HSE06": {"on_each_member's_sign": {"agree": 4, "disagree": 0}, "on_each_pair's_order": {"agree": 6, "disagree": 0}, "mean_difference": 0.0762, "mean_absolute_difference_as_percent_of_the_mean_size": 29.2, "mean_absolute_difference_in_changes_between_members_as_percent_of_their_mean_size": 6.9}, "LAK against HSE06": {"on_each_member's_sign": {"agree": 4, "disagree": 0}, "on_each_pair's_order": {"agree": 5, "disagree": 0, "too_close_to_tell": 1}, "mean_difference": 0.0907, "mean_absolute_difference_as_percent_of_the_mean_size": 34.7, "mean_absolute_difference_in_changes_between_members_as_percent_of_their_mean_size": 15.5}}}, {"quantity": "the Fermi level's depth into the conduction band, in eV", "methods_and_checks": ["Plane-wave PAW calculations in VASP 6.6.1 (our patched build) of ordered supercells with the undoped lattice, on r²SCAN's structures (with rVV10 in a layered host), with no spin–orbit coupling. Our own script unfolds their bands onto the host's. The rise of the absorption edge, or of the Fermi level over the valence edge, missed our check: for 10 donors in oxides and GaN, HSE06's was always above the measured one, by a median of 0.24 eV, or 82%, and the meta-GGAs' by 0.23 to 0.29 eV. It had the right order in 39 of the 41 pairs of one lab's samples that differ by over 0.05 eV. Between two shapes of cell, for 120 donors and acceptors in r²SCAN, the dopant's effect on the Fermi level differed by a median of 0.006 eV (2% of its depth), and for one in ten by over 0.04 eV (9%). Its effect on the mass differed by under 4% of the mass for nine in ten."], "members": [{"member": "O", "HSE06": 1.142, "r²SCAN": 1.139, "TASK": 1.125, "LAK": 1.095}, {"member": "S", "HSE06": 1.169, "r²SCAN": 1.158, "TASK": 1.141, "LAK": 1.119}, {"member": "Se", "HSE06": 1.165, "r²SCAN": 1.156, "TASK": 1.138, "LAK": 1.116}, {"member": "Te", "HSE06": 1.141, "r²SCAN": 1.135, "TASK": 1.115, "LAK": 1.095}], "agreement": {"margin": 0.03, "all methods": {"on_each_member's_sign": {"agree": 4, "disagree": 0}, "on_each_pair's_order": {"agree": 0, "disagree": 0, "too_close_to_tell": 6}}, "r²SCAN against HSE06": {"on_each_member's_sign": {"agree": 4, "disagree": 0}, "on_each_pair's_order": {"agree": 0, "disagree": 0, "too_close_to_tell": 6}, "mean_difference": -0.00725, "mean_absolute_difference_as_percent_of_the_mean_size": 0.6, "mean_absolute_difference_in_changes_between_members_as_percent_of_their_mean_size": null}, "TASK against HSE06": {"on_each_member's_sign": {"agree": 4, "disagree": 0}, "on_each_pair's_order": {"agree": 0, "disagree": 0, "too_close_to_tell": 6}, "mean_difference": -0.0245, "mean_absolute_difference_as_percent_of_the_mean_size": 2.1, "mean_absolute_difference_in_changes_between_members_as_percent_of_their_mean_size": null}, "LAK against HSE06": {"on_each_member's_sign": {"agree": 4, "disagree": 0}, "on_each_pair's_order": {"agree": 0, "disagree": 0, "too_close_to_tell": 6}, "mean_difference": -0.048, "mean_absolute_difference_as_percent_of_the_mean_size": 4.2, "mean_absolute_difference_in_changes_between_members_as_percent_of_their_mean_size": null}}}, {"quantity": "the electrons' optical mass, in free electron masses", "methods_and_checks": ["Plane-wave PAW calculations in VASP 6.6.1 (our patched build) of ordered supercells with the undoped lattice, on r²SCAN's structures (with rVV10 in a layered host), with no spin–orbit coupling. Our own script unfolds their bands onto the host's. The masses missed our check against measured plasma energies: for 10 pairs of host and dopant, HSE06's median error was 32%, and the meta-GGAs' 19 to 34%. In HSE06, Mo in In₂O₃ got no mass, and counts as a miss. P in Ge was within 1%, Sn in In₂O₃ about 10% too light, C in GaAs 45% too heavy, and Nb in SrTiO₃ 65% too light. Two labs' masses for Al in ZnO themselves differ by a factor of 1.8. Between two shapes of cell, for 120 donors and acceptors in r²SCAN, the dopant's effect on the Fermi level differed by a median of 0.006 eV (2% of its depth), and for one in ten by over 0.04 eV (9%). Its effect on the mass differed by under 4% of the mass for nine in ten."], "members": [{"member": "O", "HSE06": 0.405, "r²SCAN": 0.427, "TASK": 0.412, "LAK": 0.427}, {"member": "S", "HSE06": 0.402, "r²SCAN": 0.423, "TASK": 0.409, "LAK": 0.423}, {"member": "Se", "HSE06": 0.404, "r²SCAN": 0.424, "TASK": 0.411, "LAK": 0.424}, {"member": "Te", "HSE06": 0.41, "r²SCAN": 0.431, "TASK": 0.418, "LAK": 0.431}], "agreement": {"margin": 0.03, "all methods": {"on_each_member's_sign": {"agree": 4, "disagree": 0}, "on_each_pair's_order": {"agree": 0, "disagree": 0, "too_close_to_tell": 6}}, "r²SCAN against HSE06": {"on_each_member's_sign": {"agree": 4, "disagree": 0}, "on_each_pair's_order": {"agree": 0, "disagree": 0, "too_close_to_tell": 6}, "mean_difference": 0.021, "mean_absolute_difference_as_percent_of_the_mean_size": 5.2, "mean_absolute_difference_in_changes_between_members_as_percent_of_their_mean_size": null}, "TASK against HSE06": {"on_each_member's_sign": {"agree": 4, "disagree": 0}, "on_each_pair's_order": {"agree": 0, "disagree": 0, "too_close_to_tell": 6}, "mean_difference": 0.00725, "mean_absolute_difference_as_percent_of_the_mean_size": 1.8, "mean_absolute_difference_in_changes_between_members_as_percent_of_their_mean_size": null}, "LAK against HSE06": {"on_each_member's_sign": {"agree": 4, "disagree": 0}, "on_each_pair's_order": {"agree": 0, "disagree": 0, "too_close_to_tell": 6}, "mean_difference": 0.021, "mean_absolute_difference_as_percent_of_the_mean_size": 5.2, "mean_absolute_difference_in_changes_between_members_as_percent_of_their_mean_size": null}}}, {"quantity": "the electrons' optical mass over that of the undoped host's rigid bands with as many, less one, in %", "methods_and_checks": ["Plane-wave PAW calculations in VASP 6.6.1 (our patched build) of ordered supercells with the undoped lattice, on r²SCAN's structures (with rVV10 in a layered host), with no spin–orbit coupling. Our own script unfolds their bands onto the host's. Between two shapes of cell, for 120 donors and acceptors in r²SCAN, the dopant's effect on the Fermi level differed by a median of 0.006 eV (2% of its depth), and for one in ten by over 0.04 eV (9%). Its effect on the mass differed by under 4% of the mass for nine in ten."], "members": [{"member": "O", "HSE06": 0.0, "r²SCAN": 2.0, "TASK": 1.0, "LAK": 2.0}, {"member": "S", "HSE06": -1.0, "r²SCAN": 1.0, "TASK": 1.0, "LAK": 1.0}, {"member": "Se", "HSE06": -1.0, "r²SCAN": 1.0, "TASK": 1.0, "LAK": 1.0}, {"member": "Te", "HSE06": 1.0, "r²SCAN": 3.0, "TASK": 3.0, "LAK": 3.0}], "agreement": {"margin": 8.0, "all methods": {"on_each_member's_sign": {"agree": 0, "disagree": 0, "too_close_to_tell": 4}, "on_each_pair's_order": {"agree": 0, "disagree": 0, "too_close_to_tell": 6}}, "r²SCAN against HSE06": {"on_each_member's_sign": {"agree": 0, "disagree": 0, "too_close_to_tell": 4}, "on_each_pair's_order": {"agree": 0, "disagree": 0, "too_close_to_tell": 6}, "mean_difference": 2.0, "mean_absolute_difference_as_percent_of_the_mean_size": null, "mean_absolute_difference_in_changes_between_members_as_percent_of_their_mean_size": null}, "TASK against HSE06": {"on_each_member's_sign": {"agree": 0, "disagree": 0, "too_close_to_tell": 4}, "on_each_pair's_order": {"agree": 0, "disagree": 0, "too_close_to_tell": 6}, "mean_difference": 1.75, "mean_absolute_difference_as_percent_of_the_mean_size": null, "mean_absolute_difference_in_changes_between_members_as_percent_of_their_mean_size": null}, "LAK against HSE06": {"on_each_member's_sign": {"agree": 0, "disagree": 0, "too_close_to_tell": 4}, "on_each_pair's_order": {"agree": 0, "disagree": 0, "too_close_to_tell": 6}, "mean_difference": 2.0, "mean_absolute_difference_as_percent_of_the_mean_size": null, "mean_absolute_difference_in_changes_between_members_as_percent_of_their_mean_size": null}}}, {"quantity": "the rise of the vertical absorption edge with electrons, at the undoped lattice, in eV", "methods_and_checks": ["Plane-wave PAW calculations in VASP 6.6.1 (our patched build) of ordered supercells with the undoped lattice, on r²SCAN's structures (with rVV10 in a layered host), with no spin–orbit coupling. Our own script unfolds their bands onto the host's. None of these functionals has the carriers' dynamical screening, which narrows a real doped crystal's gap, and only the hybrid has part of their exchange. The rise of the absorption edge, or of the Fermi level over the valence edge, missed our check: for 10 donors in oxides and GaN, HSE06's was always above the measured one, by a median of 0.24 eV, or 82%, and the meta-GGAs' by 0.23 to 0.29 eV. It had the right order in 39 of the 41 pairs of one lab's samples that differ by over 0.05 eV."], "members": [{"member": "O", "HSE06": 1.129, "r²SCAN": 1.201, "TASK": 1.179, "LAK": 1.147}, {"member": "S", "HSE06": 1.267, "r²SCAN": 1.334, "TASK": 1.306, "LAK": 1.295}, {"member": "Se", "HSE06": 1.232, "r²SCAN": 1.305, "TASK": 1.272, "LAK": 1.265}, {"member": "Te", "HSE06": 1.063, "r²SCAN": 1.174, "TASK": 1.121, "LAK": 1.119}], "agreement": {"margin": 0.03, "all methods": {"on_each_member's_sign": {"agree": 4, "disagree": 0}, "on_each_pair's_order": {"agree": 4, "disagree": 0, "too_close_to_tell": 2}}, "r²SCAN against HSE06": {"on_each_member's_sign": {"agree": 4, "disagree": 0}, "on_each_pair's_order": {"agree": 4, "disagree": 0, "too_close_to_tell": 2}, "mean_difference": 0.0808, "mean_absolute_difference_as_percent_of_the_mean_size": 6.9, "mean_absolute_difference_in_changes_between_members_as_percent_of_their_mean_size": 18.6}, "TASK against HSE06": {"on_each_member's_sign": {"agree": 4, "disagree": 0}, "on_each_pair's_order": {"agree": 6, "disagree": 0}, "mean_difference": 0.0468, "mean_absolute_difference_as_percent_of_the_mean_size": 4.0, "mean_absolute_difference_in_changes_between_members_as_percent_of_their_mean_size": 9.4}, "LAK against HSE06": {"on_each_member's_sign": {"agree": 4, "disagree": 0}, "on_each_pair's_order": {"agree": 4, "disagree": 0, "too_close_to_tell": 2}, "mean_difference": 0.0338, "mean_absolute_difference_as_percent_of_the_mean_size": 2.9, "mean_absolute_difference_in_changes_between_members_as_percent_of_their_mean_size": 16.6}}}, {"quantity": "the lattice's mean linear strain over the dopants' density, in Å³", "methods_and_checks": ["r²SCAN in VASP 6.6.1 (our patched build): the stress of an ordered supercell, relaxed at the undoped lattice, over the host's stiffness. Against measured lattices, for 17 dopants in Si, Ge, diamond, GaAs, GaSb and two oxides, the median error in the strain over the dopants' density was 0.25 Å³, or 9%, with every sign right, which passed our check. In those oxides, Nb's in SrTiO₃ was 1% too large, and Sn's in In₂O₃ 37% too small. It has no layered host."], "members": [{"member": "O", "r²SCAN": 1.77}, {"member": "Si", "note": "In r²SCAN, TASK and LAK it has a moment. In r²SCAN, TASK and LAK a band edge isn't well defined.", "r²SCAN": 5.64}, {"member": "S", "r²SCAN": 5.87}, {"member": "Ge", "note": "In r²SCAN, TASK and LAK it has a moment. In r²SCAN, TASK and LAK a band edge isn't well defined.", "r²SCAN": 5.94}, {"member": "Se", "r²SCAN": 7.08}, {"member": "Te", "r²SCAN": 9.23}]}, {"quantity": "the scattering potential for electrons, in eV Å³", "methods_and_checks": ["Plane-wave PAW calculations in VASP 6.6.1 (our patched build) of ordered supercells with the undoped lattice, on r²SCAN's structures (with rVV10 in a layered host), with no spin–orbit coupling. Our own script unfolds their bands onto the host's. The array folds host states near the conduction edge onto each other, and the dopant's self-consistent potential mixes them. The scattering potential is the root-mean-square matrix element between those that first become nearly level, about 1.21 eV from the edge and 0.61 Å⁻¹ apart, times the cell's volume. Where a second band is nearly level at the same wavevector, the mean includes the element with it too, which may be zero by symmetry. In the Born approximation the rate of scattering between them goes as its square. It isn't a mobility, and says nothing of scattering between other states. It's left out where the dopant mixes them strongly with further levels. It hasn't been checked against measurements."], "members": [{"member": "O", "HSE06": 140.0, "r²SCAN": 110.0, "TASK": 110.0, "LAK": 130.0}, {"member": "S", "HSE06": 44.0, "r²SCAN": 35.0, "TASK": 44.0, "LAK": 37.0}, {"member": "Se", "HSE06": 64.0, "r²SCAN": 50.0, "TASK": 65.0, "LAK": 54.0}, {"member": "Te", "HSE06": 110.0, "r²SCAN": 91.0, "TASK": 120.0, "LAK": 99.0}], "agreement": {"margin": 10.0, "all methods": {"on_each_member's_sign": {"agree": 4, "disagree": 0}, "on_each_pair's_order": {"agree": 5, "disagree": 0, "too_close_to_tell": 1}}, "r²SCAN against HSE06": {"on_each_member's_sign": {"agree": 4, "disagree": 0}, "on_each_pair's_order": {"agree": 6, "disagree": 0}, "mean_difference": -18.0, "mean_absolute_difference_as_percent_of_the_mean_size": 20.1, "mean_absolute_difference_in_changes_between_members_as_percent_of_their_mean_size": 20.4}, "TASK against HSE06": {"on_each_member's_sign": {"agree": 4, "disagree": 0}, "on_each_pair's_order": {"agree": 5, "disagree": 0, "too_close_to_tell": 1}, "mean_difference": -4.75, "mean_absolute_difference_as_percent_of_the_mean_size": 11.5, "mean_absolute_difference_in_changes_between_members_as_percent_of_their_mean_size": 36.2}, "LAK against HSE06": {"on_each_member's_sign": {"agree": 4, "disagree": 0}, "on_each_pair's_order": {"agree": 6, "disagree": 0}, "mean_difference": -9.5, "mean_absolute_difference_as_percent_of_the_mean_size": 10.6, "mean_absolute_difference_in_changes_between_members_as_percent_of_their_mean_size": 3.6}}}]}